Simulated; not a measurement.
{"formula": "Cs3LaF7", "space_group": "Cm", "property": "Bader charges", "method": {"name": "r²SCAN, with Bader's analysis of the density", "program": "our DFT code", "known_error": "In our tests on over 100 crystals, our DFT code's and VASP's mean charges of an element differed by 0.01 e in the median, and by about 0.3 e at most, in perchlorates, where our DFT code's match a calculation with all the electrons."}, "notes": ["Sites are numbered by element in the order of the structure's list, and are given only where an element's atoms differ by 0.05 e or more.", "A Bader charge is not an oxidation state: in a salt it's usually smaller, and in an alloy it also counts how the atoms share the space.", "Our own script averages the atoms' charges, and gives any maximum of the density on a bond between two like atoms of a non-metal or metalloid to those atoms.", "The remaining notes are on the crystal's structure and ground state.", "Where the moments lie on non-metals, the gap in r²SCAN can be far narrower than a hybrid functional's.", "r²SCAN can choose the wrong magnetic order, or give one to a crystal that really has none."], "caution": "The crystal's structure or ground state is in some doubt; see the notes after the results.", "values": {"mean_charges_e": {"Cs": 0.92, "La": 2.33, "F": -0.73}, "charges_of_unlike_sites_e": {"F1": -0.48, "F2": -0.84, "F3": -0.84, "F4": -0.83, "F5": -0.65}, "mean_basin_volumes_Å3": {"Cs": 36.6, "La": 18.8, "F": 18.0}}, "structure": {"cell": {"a": 9.859, "b": 9.025, "c": 7.627, "beta": 125.84}, "sites": [["Cs", "2a", 0, 0, 0], ["Cs", "4b", -0.014, 0.2749, 0.4499], ["La", "2a", 0.4816, 0, 0.9439], ["F", "2a", 0.2421, 0, 0.5582], ["F", "2a", 0.326, 0, 0.084], ["F", "2a", 0.6406, 0, 0.8092], ["F", "4b", 0.1327, 0.313, 0.191], ["F", "4b", 0.3527, 0.2256, 0.7237]], "relaxed_in": "r²SCAN", "starting_structure": "a calculated one from the Alexandria database"}, "ground_state": {"method": "r²SCAN", "program": "our DFT code", "energy_above_hull_meV_per_atom": 72, "magnetic_order": "ferromagnetic", "kind_of_order_is_decided_in_this_method": false}, "notes_on_the_results": {"notes": ["The basins leave out 8% of the cell, where the density is under 0.001 electrons per bohr³.", "The remaining notes are on the crystal's structure and ground state.", "The crystal's relaxation moved far from the starting structure.", "The magnetic order is undecided, since the lowest states are too close to rank with confidence."]}, "run_times": {"this_property": ["Our DFT code, r²SCAN single point with Bader charges (11 atoms, 144 k-points, spin-polarised): 50 s on 16 vCPUs (Intel Xeon)."]}}